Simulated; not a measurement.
{"film": "amorphous In–Al–Zn oxide (In:Al:Zn = 3:1:2)", "defect": "one added H", "series": "Added H atoms in amorphous In–Al–Zn oxide (In:Al:Zn = 3:1:2), from site to site", "method": "Plane-wave PAW DFT in our DFT code, at the one k-point (¼, ¼, ¼) and at the film's own fixed lattice. r²SCAN found the structures, with the middle of a smooth cutoff at 330 eV in the searches and then at 540 eV. HSE06, DD-PBE0 and HISS are single points at those structures, at 510 eV. DD-PBE0 has 1/ε∞ = 0.274 of exact exchange, by the film's calculated ε∞, and HISS is a double range-separated hybrid. An even number of electrons was relaxed without spin, and then tested for a lower magnetic state in r²SCAN, but in the hybrids only at saddles with a narrow gap. \"HSE06, relaxed\" is no single point, but has each structure converged again in HSE06. At each charge DFT relaxed starting structures about the site, and for a full shell that stayed there a learned potential proposed more. The lowest form at the site was taken, which needn't be the lowest in the cell. Where hops were searched, it then settled, step by step, into any lower minimum that it reaches with its electrons kept, either over less than 0.2 eV or, if that minimum is no hop away, by a way no higher than its lowest hop. Values are for the settled form unless they say otherwise. H was searched throughout one sphere, of radius 3.5 Å about an O, so its forms lie at different places. At +1 it's a hydroxyl. At −1 it was searched as H⁻ on metal, and separately as a hydroxyl beside two electrons that metals trap within 4.2 Å of the H, and a level takes the lower of those in each method unless it says otherwise. That second search mostly began by drawing two metals together as the O between them made way, or by making room for a lone pair on any Sn, Sb or Ge. It had no learned potential, hops or settling, so how fast its form arises is unknown, and charge 0 wasn't started from it. A formation energy has the Fermi level at the conduction edge, counts O from ½O₂ and H from ½H₂ at rest, and has Kumagai and Oba's correction for a charge's images. A level (q/q′) is the Fermi level at which those charges tie. Levels are counted from the same method's conduction edge in the perfect cell, with its atoms at rest, so a negative one is in the gap and a positive one in the band. That edge is at Γ, from a 2×2×2 mesh. Electrons that spread over more than a quarter of the atoms are the band's, and give no value. Atoms' shares and charges, lengths and harmonic wavenumbers are r²SCAN's. A free energy adds the ideal gas and three modes for each atom that comes or goes, and no other change in the film's vibrations or edges. To see whether the glass itself had relaxed, each full shell's form was undone, with any missing O put back in the best of up to 25 holes. A form one hop away wasn't, and may include such a gain. It's the end of one of the lowest few hops, and others may end lower. A metal counts as bonded to O and to H within 2.65 and 2.45 Å for In, 2.35 and 2.2 Å for Al and 2.5 and 2.25 Å for Zn. A bond to O is broken or made if it passes that by 0.15 Å on both sides. Coordinates are in Å from the O, the vacant site, the H or the middle of two H.", "film's_making": "The film is modelled by 6 cubic and periodic cells of 154 atoms, with no surface and no hydrogen of their own. They're fully oxidised (In at +3, Al at +3, Zn at +2), so no cation dopes them, and they have no carriers. A learned potential cooled each from a melt, at 30 K/ps from 1,900 to 700 K, at no pressure. Its cations began mixed at random, and cells so small can't show whether they would separate. r²SCAN relaxed the cells to zero pressure, though a cube keeps a shear stress, mostly of 1 to 2 GPa, and aged them: it put a vacancy (neutral, and +2) or a proton at each O, or a hydride beside each metal atom, relaxed, undid that and relaxed again, and kept forms that were over 0.04 eV lower with no O–O or metal–metal bond. A wider search can still find lower ones. A sputtered or ALD film isn't made so, and its structure may differ.", "known_errors": "A random sample of defects was repeated, across some tens of amorphous oxides of In or Sn with various other cations. At the same structures, 34 r²SCAN levels differed in VASP by 0.03 eV, and 70 formation energies by 0.05 (root mean squares; 2 and 4% of the gap). From each method's conduction edge, 136 levels lay on average 0.53 eV higher in r²SCAN than in the RPA with G₀W₀'s edge, and 0.38 higher in HSE06 (20 and 14% of G₀W₀'s gap). DD-PBE0's and HISS's differed from the RPA's by 2 and 4% of it (root mean squares), though their gaps are 19 and 23% wider. None of those was a one-electron level, or that of a hydroxyl's own search. At 16 sites in ten oxides with other cations than In, Ga and Zn, about 50% more starts were added to r²SCAN's search for a hydroxyl at −1. Fourteen kept their energy within 0.05 eV. One came out 0.09 eV higher, and one 0.74 lower, which lowers its level by about a third of r²SCAN's gap. The following tests are of the same methods in amorphous In–Ga–Zn oxides. At 34 sites r²SCAN's search was repeated with twice the effort and another seed. Of their 60 forms, 49 kept their energy within 0.05 eV. Seven came out lower, by up to 0.4 eV (about 30% of r²SCAN's gap), and four higher, by up to 0.75. Forms in five compositions were relaxed again in cells eight times as large, in r²SCAN at the lower cutoff and with no new search. Some bare vacancies then gave their electrons to the band, and fell by 0.4 to 1.5 eV (30% of r²SCAN's gap or more), so the small cell can hold forms that a film wouldn't. They were all three neutral ones whose filled level lay within 0.3 eV of the conduction edge, three of 13 from there to 0.7, and seven of nine at +1 within 0.6, but none of 13 deeper forms. With electrons kept at the defect, 39 levels moved by 0.05 eV (root mean square; 4% of that gap), and 81 formation energies by 0.06, but 20 others, in which more than five atoms move over 0.5 Å, by 0.18 (15%). Those tests were made before the hydroxyl was searched at −1. With about twice the starts its energy stayed within 0.05 eV at 17 of 24 sites, fell at six, by up to 0.3 eV (about 25% of r²SCAN's gap), and rose at one, by 0.4. A site then also starts from the whole cell's other minima, which lowered about one in eight, by a median of 0.3 eV and up to 1.2. Others may be missed by as much. In cells eight times as large, 20 forms with two electrons trapped beside one H were relaxed again too. Five of the nine whose filled level lay over r²SCAN's conduction edge or within 0.3 eV of it gave them to the band, but none of 11 deeper ones. With their electrons kept, their levels moved by 0.05 eV (root mean square; 3% of r²SCAN's gap). With the hydroxyl, 13 r²SCAN levels differed in VASP by 0.02 eV (2% of the gap), and 11 lay on average 0.57 eV over the RPA's, HSE06's 0.36 over, DD-PBE0's 0.04 under and HISS's 0.06 over (19, 12, 1 and 2% of G₀W₀'s gap). The correction for images puts its whole charge at the H, which by a model of two point charges lowers its level by about 0.02 eV.", "lab_check": "Nothing that this method gives for defects in this film has been checked against measurements. Against six measured amorphous oxides with Sn or Mg, HSE06's gaps were on average 31% too narrow, and HISS's and DD-PBE0's 12 and 15% off (root mean squares). What follows is of the same method in oxides of In, Ga and Zn alone. We found no measured thermodynamic level or formation energy of this defect in an amorphous film, so those and their trends with composition are unchecked. r²SCAN and HSE06 make H a shallow donor in crystalline ZnO, In₂O₃ and β-Ga₂O₃, as H or muonium is observed to be, while DD-PBE0 and HISS put its (+1/−1) level 0.3 eV under β-Ga₂O₃'s conduction edge. In dense amorphous InGaZnO₄ each method makes the lowest H⁺ stabler than the lowest H⁻ up to the conduction edge, in all eight cells, and in HSE06 no neutral atom was stable at any of 58 sites, as measured carriers and muons imply. A hydroxyl beside two trapped electrons, which was searched after that check, is stabler than the cell's lowest H⁺ at the edge in one of them in DD-PBE0 and HISS, and in none in r²SCAN or HSE06. With no bar set, H⁻'s filled level there (at the 50 or so sites where it stood out from the valence band) was on average 27% shallower in HSE06 than a measured state that grows with H but may be OH's, and 3 to 6% deeper in HISS and DD-PBE0. Five of hydrogen's harmonic wavenumbers in crystalline ZnO and In₂O₃ were 5.3% from measured ones in r²SCAN (root mean square, with the stretches' anharmonicity taken out), which just misses our bar of 5%. HSE06's gap of amorphous InGaZnO₄ is 21% under measured ones, and DD-PBE0's and HISS's are 8 to 9% over.", "cell": {"atoms": "In33 Al11 Zn22 O88", "side_Å": 12.57, "film's_density_g/cm³": 5.88}, "site": "cell 3, site 85, an O that was chosen at random, apart from its cell's others", "cell's_gap_eV": {"r²SCAN": 1.38, "HSE06": 2.44, "DD-PBE0": 3.37, "HISS": 3.37, "HSE06, relaxed": 2.5}, "calculated_static_permittivity_in_the_correction": 13.8, "charges": [{"charge": "+1", "starting_structures": "56, of which 15 went to another place or bonding", "hydrogen_is": "a hydroxyl", "hydrogen": [{"nearest_O_Å": 1.041, "next_O_Å": 1.47, "between_those_O_Å": 2.51, "nearest_O's_metals": "In at 2.14 Å (5 O), In at 2.22 Å (5 O), In at 2.56 Å (6 O)", "Bader_charge_e": 0.63}], "from_the_chosen_site_Å": 1.42, "film's_change": {"furthest_move": "O by 0.79 Å", "move_over_0.5_Å": "1 O", "bonds_broken": "2 Zn–O"}, "atoms_within_3.5_Å_xyz": "H 0.00 0.00 0.00; O -0.40 0.10 0.96; O 0.71 -0.12 -1.28; In 1.39 0.81 1.89; In -1.76 -1.65 1.02; Al 2.43 -0.01 -1.00; Al -0.32 -0.80 -2.51; O 0.04 -2.77 0.80; O -1.20 -2.09 -1.65; In -2.39 1.64 0.47; O 2.68 1.36 0.19; O -0.87 2.95 0.12; O -3.15 -0.31 0.31; O 3.08 -1.33 -0.02; Al -0.14 -3.28 -0.89", "H's_wavenumbers_cm⁻¹": [2314, 1411, 1070], "formation_energy_eV": {"r²SCAN": -1.36, "HSE06": -1.26, "DD-PBE0": -0.88, "HISS": -0.97, "HSE06, relaxed": -1.24}, "of_which_the_images'_correction_in_r²SCAN_eV": 0.11, "to_add_for_a_free_energy_eV": {"for its H, against 0.05 bar of H₂": {"250 °C": 0.54}}}, {"charge": "0", "searched_without": "any start from the hydroxyl beside trapped electrons, which with one electron may be a form too, and the lowest", "starting_structures": "2, of which 2 gave electrons to the conduction band", "no_form": "r²SCAN found none here, and the hybrids weren't tried."}, {"charge": "−1", "searched_as": "H⁻ on metal", "starting_structures": "45, of which 4 went to another place or bonding and 14 gave electrons to the conduction band", "hydrogen_is": "H on metal", "hydrogen": [{"nearest_O_Å": 2.453, "its_metals": "In at 1.81 Å (5 O), In at 2.20 Å (5 O)", "Bader_charge_e": -0.41}], "from_the_chosen_site_Å": 2.59, "film's_change": {"furthest_move": "O by 1.37 Å", "move_over_0.5_Å": "1 O", "bonds_made": "1 Al–O and 1 Zn–O"}, "atoms_within_3.5_Å_xyz": "H 0.00 0.00 0.00; In 1.52 -0.34 0.92; In -2.06 0.66 -0.40; O -0.78 2.20 -0.74; O 0.37 -2.25 1.10; O -1.92 0.71 1.74; O 1.03 -1.15 -2.21; O 1.57 1.90 1.43; In -0.29 1.68 2.57; O -2.74 -1.33 -0.55; O 2.99 0.38 -0.71; O 0.72 -0.20 3.04; In -1.42 -2.80 0.11; Zn 0.53 3.27 0.35; Al 2.71 -0.96 -1.91; Al -0.05 2.66 -2.27", "H's_wavenumbers_cm⁻¹": [1453, 730, 640], "highest_filled_Kohn–Sham_level_with_over_8%_on_H,_where_near_or_over_the_valence_edge_eV": {"r²SCAN": -0.88, "HSE06": -1.7, "DD-PBE0": -2.59, "HISS": -2.46, "HSE06, relaxed": -1.73}, "formation_energy_eV": {"r²SCAN": 1.7, "HSE06": 1.54, "DD-PBE0": 1.14, "HISS": 1.18, "HSE06, relaxed": 1.51}, "of_which_the_images'_correction_in_r²SCAN_eV": 0.1, "to_add_for_a_free_energy_eV": {"for its H, against 0.05 bar of H₂": {"100 °C": 0.29, "250 °C": 0.41}}}, {"charge": "−1", "searched_as": "a hydroxyl beside two trapped electrons", "starting_structures": "94, of which 51 gave electrons to the conduction band, 7 trapped their charge elsewhere in the film and 6 went to another place or bonding", "hydrogen_is": "a hydroxyl", "hydrogen": [{"nearest_O_Å": 1.017, "next_O_Å": 1.59, "between_those_O_Å": 2.61, "nearest_O's_metals": "Al at 1.78 Å (4 O), In at 2.21 Å (5 O)", "Bader_charge_e": 0.64}], "trapped_electrons": {"of_the_highest_filled_level": "In with 4 O has 28% (and gains 0.90 e), In with 5 O has 10% (and gains 0.23 e)", "closest_of_those_metals": "In–In at 3.05 Å, against 3.40 in the perfect film"}, "from_the_chosen_site_Å": 1.58, "film's_change": {"furthest_move": "O by 2.08 Å", "move_over_0.5_Å": "10 O, 5 Zn and 2 In", "bonds_broken": "2 In–O and 5 Zn–O", "bonds_made": "4 In–O, 1 Al–O and 4 Zn–O"}, "atoms_within_3.5_Å_xyz": "H 0.00 0.00 0.00; O -0.46 0.84 0.35; O 0.77 -1.28 -0.55; Al -0.15 2.32 -0.59; In -2.45 0.30 1.14; Al 2.48 -1.17 -0.20; Al -0.09 -2.00 -1.90; O -1.16 -0.75 -2.50; O 2.67 0.17 1.04; O 0.57 2.21 -2.17; In 1.53 -0.41 2.82; O -3.08 0.73 -0.90; O 1.06 3.10 0.39; In -1.47 -2.55 1.57; Zn -0.16 0.71 -3.25", "H's_wavenumbers_cm⁻¹": [2697, 1211, 1014], "trapped_electrons'_Kohn–Sham_level_eV": {"r²SCAN": -0.51, "HSE06": -1.06, "DD-PBE0": -1.89, "HISS": -1.58, "HSE06, relaxed": -1.13}, "formation_energy_eV": {"r²SCAN": 0.63, "HSE06": 0.47, "DD-PBE0": 0.13, "HISS": 0.41, "HSE06, relaxed": 0.45}, "of_which_the_images'_correction_in_r²SCAN_eV": 0.05, "relaxed_at_+1,_in_r²SCAN_at_the_lower_cutoff": {"over_the_form_given_at_+1_eV": 0.6, "film's_furthest_atom_from_its_first_place_Å": 1.49}}], "level_(+1/−1)_from_the_conduction_edge_eV": {"r²SCAN": 1.0, "HSE06": 0.87, "DD-PBE0": 0.5, "HISS": 0.69, "HSE06, relaxed": 0.84}, "that_level_with_each_form_at_−1_eV": {"searched as H⁻ on metal": {"r²SCAN": 1.53, "HSE06": 1.4, "DD-PBE0": 1.01, "HISS": 1.08, "HSE06, relaxed": 1.37}, "searched as a hydroxyl beside two trapped electrons": {"r²SCAN": 1.0, "HSE06": 0.87, "DD-PBE0": 0.5, "HISS": 0.69, "HSE06, relaxed": 0.84}}, "stable_charge_at_the_conduction_edge,_before_any_hop": {"r²SCAN": "+1", "HSE06": "+1", "DD-PBE0": "+1", "HISS": "+1", "HSE06, relaxed": "+1"}, "those_methods_agree_on_it": true, "notes": ["In the first form at −1, the film doesn't go back once the defect is undone, but in r²SCAN stays 0.28 eV over where it began.", "In the second form at −1, the film doesn't go back once the defect is undone, but in r²SCAN stays 0.21 eV over where it began."], "note_on_the_runs": "A run of rough relaxations has up to four, with the time of all and the steps of the longest.", "run_times": ["rough r²SCAN relaxations of a search, in our DFT code, 59 runs (154 to 155 atoms): 82 to 2,458 s each on 4 vCPUs (AMD EPYC, Intel Xeon).", "relaxations with a learned potential, and not DFT, 2 runs (155 atoms): 6 to 7 s each on one shared H100.", "r²SCAN relaxation and single point, in our DFT code, 6 runs (154 to 155 atoms): 145 to 509 s each on 8 vCPUs (AMD EPYC, Intel Xeon).", "single points in HSE06, DD-PBE0, HISS, with the search for lower states, in our DFT code, 4 runs (154 to 155 atoms): 39 to 46 s each on one H100.", "HSE06 relaxation and single point, in our DFT code, 4 runs (154 to 155 atoms): 20 to 29 s each on one H100.", "r²SCAN force constants by finite differences, in our DFT code, 3 runs (155 atoms): 264 to 806 s each on 8 vCPUs (AMD EPYC, Intel Xeon).", "the molecule H₂ in each method, in our DFT code (2 atoms): 158 s on 8 vCPUs (AMD EPYC).", "single points in r²SCAN, HSE06, DD-PBE0, HISS, with the search for lower states, in our DFT code (154 atoms): 174 s on one H100.", "single points in HSE06, with the search for lower states, in our DFT code (154 atoms): 46 s on one H100."]}